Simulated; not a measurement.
{"formula": "Na2Ag2HgCl6", "space_group": "C2/m", "property": "relaxed structure and formation energy", "method": {"name": "r²SCAN+rVV10", "program": "dft"}, "notes": ["A learned potential took the relaxation's first steps, and DFT finished it. No distortion of lower symmetry was looked for, except any that an order of spins or orbitals brings, so the crystal may be unstable against one.", "The values with spin–orbit coupling rest on a further run, with no atom moved. All the others leave it out.", "The hull is built from a list of measured and predicted phases of these elements, in the same method. Most of those were relaxed by a learned potential and then loosely by DFT, which in a few left the potential's cell as it was.", "In our tests the cohesive energies of 22 transition metals missed by 0.4 eV per atom on average, and a compound carries its elements' errors in proportion.", "A label such as Cl1 counts that element's sites, in the structure's order.", "The formation energy is relative to bcc Na, fcc Ag, solid Hg and Cl₂ molecules.", "Our list of phases has no other structure of this formula, so none was compared.", "r²SCAN+rVV10 puts Cu's and Ag's filled d levels too high, so such a compound's gap is typically 1 to 2 eV too narrow, and can close."], "structure": {"cell": {"a": 6.768, "b": 11.826, "c": 6.648, "beta": 108.89}, "sites": [["Na", "4g", 0, 0.3346, 0], ["Ag", "4h", 0, 0.1724, 0.5], ["Hg", "2a", 0, 0, 0], ["Cl", "4i", 0.2356, 0, 0.7594], ["Cl", "8j", 0.2408, 0.167, 0.2491]], "relaxed_in": "r²SCAN+rVV10", "before_relaxation": {"source": "a calculated one from the Alexandria database", "space_group": "C2/m", "cell": {"a": 6.916, "b": 12.534, "c": 6.765, "beta": 103.75}, "sites": [["Na", "4g", 0, 0.3347, 0], ["Ag", "4h", 0, 0.1845, 0.5], ["Hg", "2a", 0, 0, 0], ["Cl", "4i", 0.2453, 0, 0.7857], ["Cl", "8j", 0.2183, 0.1728, 0.2466]]}}, "values": {"formation_energy_eV_per_atom": -1.237, "energy_above_hull_meV_per_atom": 19, "cohesive_energy_eV_per_atom": 2.8, "band_gap_eV": 1.96, "gap_is_direct": false, "least_direct_gap_eV": 2.13, "density_g_per_cm3": 4.45, "volume_Å3_per_atom": 22.88, "magnetic_order": "none", "formation_energy_with_spin_orbit_eV_per_atom": -1.232, "band_gap_with_spin_orbit_eV": 1.94, "least_direct_gap_with_spin_orbit_eV": 2.09, "dimensions_of_bonding": 3, "is_polar": false, "nearest_neighbours_Å": {"Hg–Cl": 2.6, "Ag–Cl": 2.68, "Na–Cl": 2.75}, "neighbours": {"Na": "6 Cl (2 at 2.75 and 4 at 2.78 Å) [NaCl₆ octahedron, angles 86 to 94°]", "Ag": "6 Cl (2 at 2.68, 2 at 2.75 and 2 at 2.81 Å) [AgCl₆ octahedron, angles 87 to 93°]", "Hg": "6 Cl (2 at 2.60 and 4 at 2.75 Å) [HgCl₆ octahedron]", "Cl1": "1 Hg at 2.60 Å, 2 Na at 2.78 Å and 2 Ag at 2.81 Å", "Cl2": "2 Ag at 2.68 and 2.75 Å, 1 Hg at 2.75 Å and 2 Na at 2.75 and 2.78 Å"}, "shortest_distances_of_other_pairs_Å": {"Na–Ag": 3.84, "Ag–Ag": 3.85, "Ag–Hg": 3.9, "Na–Hg": 3.91, "Na–Na": 3.91}, "lowest_mixture_of_other_formulas": [{"formula": "AgCl", "space_group": "Fm-3m", "share_of_atoms": 0.364, "formation_energy_eV_per_atom": -0.673, "structure_is_from": "the Materials Project"}, {"formula": "NaCl", "space_group": "Fm-3m", "share_of_atoms": 0.364, "formation_energy_eV_per_atom": -2.147, "structure_is_from": "the Materials Project"}, {"formula": "HgCl2", "space_group": "Pnma", "share_of_atoms": 0.273, "formation_energy_eV_per_atom": -0.845, "structure_is_from": "the Materials Project"}], "energy_above_that_mixture_meV_per_atom": 19}, "notes_on_the_results": {"notes": ["Through its 6 Cl, Na shares edges with 3 Na, 4 Ag and 3 Hg, and corners with 4 Ag. Through its 6 Cl, Ag shares edges with 4 Na, 3 Ag and 2 Hg, and corners with 4 Na and 2 Hg. Through its 6 Cl, Hg shares edges with 6 Na and 4 Ag, and corners with 4 Ag.", "No moments survive from a start with parallel spins.", "The band gap is indirect, from a point near k = (0.46, 0.02, 0.31) to Γ. The least direct gap lies at Γ. Here k is in the reciprocal axes of the conventional cell."], "on_the_method": {"known_error": "On compounds with a large volume per atom in our tests, it missed measured formation enthalpies by 0.06 eV per atom and volumes by 1.7% on average. Its competing phases and elements may have used any of our builds. Put on one zero, their energies agreed within 0.13 meV per atom in nine of ten, but about one magnetic run in fifty ended in another state."}}, "run_times": {"relaxation_and_ground_state": ["The learned potential PET-MAD, first guess at the structure, which DFT may not use (11 atoms): 12 s on 4 vCPUs (AMD EPYC).", "r²SCAN+rVV10 single point, 2 runs (11 atoms): 8 s (3×3×3 k-mesh) and 14 s (36 k-points, spin-polarised) on 4 vCPUs (Intel Xeon).", "r²SCAN+rVV10 single point (11 atoms, 180 k-points): 4 s on 16 vCPUs (AMD EPYC).", "r²SCAN+rVV10 relaxation (11 atoms, 36 k-points, 6 steps): 29 s on 16 vCPUs (Intel Xeon).", "r²SCAN+rVV10 single point with band energies (11 atoms, 36 k-points, bands at 98 k-points): 7 s on 16 vCPUs (AMD EPYC).", "r²SCAN+rVV10 single point with band energies, 2 runs (11 atoms, 36 k-points): 13 s (bands at 17 k-points) and 15 s (bands at 35 k-points) on 4 vCPUs (Intel Xeon).", "r²SCAN+rVV10+SOC single point with band energies (11 atoms, 3×3×3 k-mesh, bands at 11 k-points): 9 s on 16 vCPUs (Intel Xeon).", "Together these used 17 vCPU-minutes."]}}